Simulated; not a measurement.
{"formula": "LaYZn2As2O2", "space_group": "P4mm", "property": "point defect", "of": {"defect": "interstitial H"}, "method": {"name": "r²SCAN supercell at one k-point, searched from several starting structures in PBEsol, corrected for its size, and set against HSE06's band edges", "program": "VASP 6.6.1, with our DFT code for the band edges and the permittivity, and pydefect 0.10.1 for the correction", "known_error": "Hydrogen's levels were 0.07 eV from measured ones on average in eight semiconductors; formation energies were 0.5 eV off for Schottky and Frenkel pairs, nearly all in halides, and a like calculation of neutral oxygen vacancies was 0.8 eV off."}, "notes": ["Charges from +1 to −1 were calculated, in a supercell of 64 atoms whose images lie 11.4 Å apart. There, at one mean-value k-point, away from Γ, VASP relaxed eleven defect structures with PBEsol, and then, with r²SCAN, the best at each charge that the defect held. A relaxation stops, often at its first step in the second functional, once it is predicted to gain under 4 meV more in the first or 8 meV in the second, and that gain is counted. One that runs out of steps may have up to 50 meV left. The size correction (after Kumagai and Oba) uses a static permittivity of 19 to 28 by axis.", "H₂ is taken as no richer than at 1000 K and 1 bar, and all else is at 0 K. Steam and hydrogen's other gaseous compounds are counted only as solids at 0 K, so in a crystal that hydrogen reduces easily the true formation energy is higher.", "Only its likeliest places were calculated, so a lower one may have been missed. Only the nearest neighbours are listed, so longer bonds may be left out.", "The remaining notes are on the crystal's structure and ground state.", "The gap in r²SCAN is typically 20 to 30% too narrow, by our tests."], "values": {"host_band_gap_eV": 1.57, "stable_charges": [1, -1], "transition_levels": [{"charges": "+1/-1", "above_valence_band_eV": 0.69, "below_conduction_band_eV": 0.88}], "formation_energy_with_fermi_level_at_valence_band_top_eV": {"+1": 1.19, "-1": 2.58}, "formation_energy_with_fermi_level_in_mid_gap_eV": 1.79, "growth_for_these_energies": {"favours_the_defect": "most", "chemical_potentials_from_elements_at_0_K_eV": {"H": -0.71}, "in_equilibrium_with": ["H₂ gas at 1000 K and 1 bar"]}}, "structure": {"cell": {"a": 4.014, "c": 9.005}, "sites": [["La", "1a", 0, 0, 0], ["Y", "1b", 0.5, 0.5, 0.2555], ["Zn", "2c", 0.5, 0, 0.6294], ["As", "1a", 0, 0, 0.456], ["As", "1b", 0.5, 0.5, 0.8042], ["O", "2c", 0.5, 0, 0.1415]], "relaxed_in": "r²SCAN", "starting_structure": "a calculated one from the Open Quantum Materials Database"}, "ground_state": {"method": "r²SCAN", "program": "our DFT code", "energy_above_hull_meV_per_atom": 10, "magnetic_order": "none"}, "notes_on_the_results": {"notes": ["Aligned by the mean electrostatic potential, HSE06's valence-band top lies 0.22 eV below r²SCAN's, and its conduction-band bottom 0.21 eV above r²SCAN's, whose gap is 1.14 eV with the supercell's settings. Unless it is said below, a deep level stays put while those edges move, so its depth changes by that edge's shift.", "The level (+1/−1) takes more than one electron at once (negative U), and there the charge 0 lies 0.68 eV higher by a hydrogen-like estimate.", "At a charge of +1, it has 1 O at 1.02 Å. At a charge of −1, it has 1 Y at 2.02 Å and 4 Zn at 2.21 to 2.32 Å."]}, "run_times": {"this_property": ["Our DFT code, r²SCAN single point (8 atoms, 64 k-points): 22 s on 4 vCPUs (Intel Xeon).", "Our DFT code, HSE06 single point with band energies (8 atoms, 147 k-points, bands at 1 k-point): 1.8 min on 16 vCPUs (Intel Xeon).", "Our DFT code, r²SCAN single point with band energies (8 atoms, 128 k-points, bands at 4 k-points): 14 s on 4 vCPUs (Intel Xeon).", "Our DFT code, r²SCAN DFPT Γ-point phonons, permittivity and Born charges with their ground state (8 atoms, 144 k-points, 486-point k-mesh for the density and further k-points of its own for the field's response): 90 s on 16 vCPUs (Intel Xeon).", "pydefect, finite-size charge corrections, 11 runs: 1 to 4 s each on 4 vCPUs, summing to 28 s.", "Its runs, timed or not, include those on the perfect crystal, and any on an element, but not those behind its hull of competing phases."]}}